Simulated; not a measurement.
{"material": "Ir(001) on Si₃N₄(10−10) (β-silicon nitride structure)", "family": "metal films on covalent crystals", "design": {"metal": "Ir(001)", "substrate": "Si3N4(10-10)"}, "interface": "Ir(001) on Si₃N₄(10−10) (β-silicon nitride structure)", "metal_structure": "fcc", "model": "A clean film on a clean face, at 0 K. It is strained to a common cell with at least six of its atoms to a layer, and never to a smaller one or a multiple of that, even where the two lattices match, so it usually meets the face at many different sites. The work of adhesion is the work to part them, or twice the metal's surface energy if that is less. The contact angle follows from it by the Young–Dupré equation.", "method": "r²SCAN+rVV10 with PAW at 450 eV, in the DFT code. The learned potential PET-MAD searched for the face's reconstruction and the film's placing, and DFT relaxed the lowest that it found, with the ceramic's lower half held and the film's outer layers rigid. There is no dipole correction. Each material's crystal and surface energy, and an insulator's band edges, were calculated once beforehand, and aren't among this design's timed runs.", "check_against_measurements": {"summary": "This method failed its check. The work of adhesion was compared with published wetting, mostly read at second hand. Nearly all is of liquid drops, whose works were divided by 0.78, the median ratio of the liquids' measured tensions to the calculated surface energies. On 27 pairs, changes were 0.65 J/m² off, where 0.45 was allowed and predicting none gives 0.61, and the values were 0.7 J/m² too high on average, perhaps because the measured faces were oxidised. Changes of metal on one crystal were 0.44 off, against 0.70, and changes of crystal 0.92, against 0.36. The angle was not scored, and the height and the barrier are unchecked. Only six of the listed crystals were compared, and no film of Sb, Bi or a compound.", "properties": {}}, "work_of_adhesion_J_per_m2": 3.07, "work_to_part_J_per_m2": 3.07, "work_to_part_before_sides_relax_J_per_m2": 4.42, "work_to_part_by_PET_MAD_J_per_m2": 2.3, "given_back_as_sides_relax_J_per_m2": {"film": 0.27, "ceramic": 1.09}, "contact_angle_degrees": 98, "metal_surface_energy_J_per_m2": 3.55, "ceramic_surface_energy_mean_of_both_faces_J_per_m2": 2.86, "first_layer_above_highest_ceramic_atom_angstrom": 1.95, "first_layer_to_nearest_ceramic_atom": {"Ir–Si": {"least_angstrom": 2.26, "mean_angstrom": 2.74, "film_atoms": 9, "film_atoms_near_the_least": 4, "near_means_within_angstrom": 0.35}, "Ir–N": {"least_angstrom": 2.04, "mean_angstrom": 2.52, "film_atoms": 9, "film_atoms_near_the_least": 5, "near_means_within_angstrom": 0.35}}, "in_the_top_angstrom_of_a_cell_of_the_bare_face": "3 N and 3 Si", "area_angstrom2": 66.2, "film_principal_strains": [0.025, -0.0243], "angle_as_laid_between_film_shortest_in_plane_bond_and_face_shortest_repeat_degrees": 18.1, "k_mesh": [4, 3, 1], "electron_barrier_with_HSE06_edges_eV": 3.69, "ceramic_HSE06_gap_on_its_mesh_eV": 5.77, "barrier_range_over_the_middle_atoms_eV": 0.92, "barrier_definition": "The bulk's HSE06 conduction edge, lined up on the electrostatic potential at the slab's middle atoms, less the slab's r²SCAN+rVV10 Fermi level. The range is the span of those atoms' line-ups. That span is between single sites of a thin, relaxed slab, and isn't the mean's error. In 173 test designs the innermost atoms alone moved the mean by at most about 0.25 eV.", "bulk_HSE06_and_r2SCAN_edges_seconds_on_16_CPUs": 40, "structure_relaxed_by_PET_MAD": {"cell_angstrom": [[-7.595, 2.904, 0.0], [0.0, -8.712, 0.0], [0.0, 0.0, 30.141]], "elements": ["Si", "Si", "Si", "N", "N", "N", "N", "N", "N", "N", "N", "N", "Si", "Si", "Si", "Si", "Si", "Si", "N", "N", "N", "N", "N", "N", "Si", "Si", "Si", "Si", "Si", "Si", "N", "N", "N", "N", "N", "N", "N", "N", "N", "Si", "Si", "Si", "Si", "Si", "Si", "N", "N", "N", "N", "N", "N", "N", "N", "N", "Si", "Si", "Si", "Si", "Si", "Si", "N", "N", "N", "N", "N", "N", "Si", "Si", "Si", "Si", "Si", "Si", "N", "N", "N", "N", "N", "N", "N", "N", "N", "Si", "Si", "Si", "Ir", "Ir", "Ir", "Ir", "Ir", "Ir", "Ir", "Ir", "Ir", "Ir", "Ir", "Ir", "Ir", "Ir", "Ir", "Ir", "Ir", "Ir", "Ir", "Ir", "Ir", "Ir", "Ir", "Ir", "Ir", "Ir", "Ir", "Ir", "Ir", "Ir", "Ir", "Ir", "Ir", "Ir", "Ir", "Ir"], "positions_angstrom": [[-6.897, -5.082, 6.013], [-6.897, -2.178, 6.013], [-6.897, 0.726, 6.013], [-3.353, -3.631, 5.623], [-3.353, -0.727, 5.623], [-3.353, -6.535, 5.623], [-6.223, -3.63, 5.5], [-6.223, -0.726, 5.5], [-6.223, 2.178, 5.5], [-0.947, -5.082, 6.26], [-0.947, -2.178, 6.26], [-0.947, -7.986, 6.26], [-1.952, -3.63, 6.452], [-1.952, -0.726, 6.452], [-1.952, -6.534, 6.452], [-4.714, -3.63, 6.474], [-4.714, -0.726, 6.474], [-4.714, -6.534, 6.474], [-5.263, -5.082, 7.446], [-5.263, -2.178, 7.446], [-5.263, 0.726, 7.446], [-2.349, -3.63, 8.165], [-2.349, -0.726, 8.165], [-2.349, -6.534, 8.165], [-2.426, -5.082, 9.063], [-2.426, -2.178, 9.063], [-2.426, 0.726, 9.063], [-5.419, -5.082, 9.233], [-5.419, -2.178, 9.233], [-5.419, 0.726, 9.233], [-6.279, -3.63, 9.655], [-6.279, -0.726, 9.655], [-6.279, 2.178, 9.655], [-1.037, -5.082, 10.09], [-1.037, -2.178, 10.09], [-1.037, -7.986, 10.09], [-3.875, -5.082, 10.01], [-3.875, -2.178, 10.01], [-3.875, 0.726, 10.01], [-0.212, -3.63, 10.495], [-0.212, -0.726, 10.495], [-0.212, -6.534, 10.495], [-3.629, -5.081, 11.74], [-3.629, -2.172, 11.737], [-3.633, 0.723, 11.735], [-7.609, -0.724, 12.209], [-7.606, 2.189, 12.2], [-7.608, -3.636, 12.21], [-2.813, -3.624, 12.235], [-2.808, -0.72, 12.244], [-2.813, -6.542, 12.24], [-5.201, -5.067, 12.448], [-5.205, -2.169, 12.434], [-5.209, 0.727, 12.429], [-6.038, -3.612, 12.897], [-6.038, -0.723, 12.893], [-6.033, 2.184, 12.871], [-1.398, -3.629, 13.258], [-1.38, -0.719, 13.266], [-1.392, -6.557, 13.265], [-1.424, -5.102, 14.2], [-1.39, -2.165, 14.22], [-1.389, -7.999, 14.273], [-6.272, -3.59, 14.607], [-6.259, -0.722, 14.599], [-6.262, 2.187, 14.567], [-6.149, -5.072, 15.494], [-6.262, -2.15, 15.581], [-6.183, 0.746, 15.516], [-1.492, -5.067, 15.932], [-1.429, -2.187, 15.968], [-1.349, -8.001, 16.045], [-2.326, -3.607, 16.277], [-2.256, -0.741, 16.547], [-2.209, -6.565, 16.524], [-4.574, -5.076, 16.156], [-4.742, -2.164, 16.42], [-4.596, 0.747, 16.18], [0.02, -4.972, 16.675], [0.134, -2.132, 16.666], [0.242, -7.987, 16.701], [-3.933, -3.641, 16.871], [-3.995, -0.688, 16.954], [-3.93, -6.52, 16.848], [-9.868, -6.803, 18.803], [-9.181, -4.14, 18.896], [-8.015, -10.485, 18.673], [-7.39, -7.913, 18.698], [-6.732, -5.256, 18.686], [-5.642, -11.395, 18.932], [-4.839, -8.742, 19.039], [-11.666, -3.237, 19.088], [-10.799, -9.401, 19.049], [-11.606, -7.564, 20.831], [-10.787, -4.979, 20.86], [-9.876, -2.391, 20.822], [-9.051, -8.504, 20.757], [-8.295, -5.904, 20.774], [-7.403, -3.368, 20.769], [-6.619, -9.492, 20.788], [-5.871, -6.901, 20.748], [-4.931, -4.359, 20.826], [-9.948, -6.76, 22.724], [-9.104, -4.178, 22.724], [-8.261, -10.309, 22.724], [-7.417, -7.728, 22.724], [-6.573, -5.146, 22.724], [-5.729, -11.277, 22.724], [-4.885, -8.696, 22.724], [-11.636, -3.21, 22.724], [-10.792, -9.341, 22.724], [-11.636, -7.566, 24.642], [-10.792, -4.985, 24.642], [-9.948, -2.404, 24.642], [-9.104, -8.534, 24.642], [-8.261, -5.953, 24.642], [-7.417, -3.372, 24.642], [-6.573, -9.502, 24.642], [-5.729, -6.921, 24.642], [-4.885, -4.34, 24.642]]}, "structure_relaxed_by_DFT": {"cell_angstrom": [[-7.595, 2.904, 0.0], [0.0, -8.712, 0.0], [0.0, 0.0, 30.141]], "elements": ["Si", "Si", "Si", "N", "N", "N", "N", "N", "N", "N", "N", "N", "Si", "Si", "Si", "Si", "Si", "Si", "N", "N", "N", "N", "N", "N", "Si", "Si", "Si", "Si", "Si", "Si", "N", "N", "N", "N", "N", "N", "N", "N", "N", "Si", "Si", "Si", "Si", "Si", "Si", "N", "N", "N", "N", "N", "N", "N", "N", "N", "Si", "Si", "Si", "Si", "Si", "Si", "N", "N", "N", "N", "N", "N", "Si", "Si", "Si", "Si", "Si", "Si", "N", "N", "N", "N", "N", "N", "N", "N", "N", "Si", "Si", "Si", "Ir", "Ir", "Ir", "Ir", "Ir", "Ir", "Ir", "Ir", "Ir", "Ir", "Ir", "Ir", "Ir", "Ir", "Ir", "Ir", "Ir", "Ir", "Ir", "Ir", "Ir", "Ir", "Ir", "Ir", "Ir", "Ir", "Ir", "Ir", "Ir", "Ir", "Ir", "Ir", "Ir", "Ir", "Ir", "Ir"], "positions_angstrom": [[-6.897, -5.082, 6.013], [-6.897, -2.178, 6.013], [-6.897, 0.726, 6.013], [-3.353, -3.631, 5.623], [-3.353, -0.727, 5.623], [-3.353, -6.535, 5.623], [-6.223, -3.63, 5.5], [-6.223, -0.726, 5.5], [-6.223, 2.178, 5.5], [-0.947, -5.082, 6.26], [-0.947, -2.178, 6.26], [-0.947, -7.986, 6.26], [-1.952, -3.63, 6.452], [-1.952, -0.726, 6.452], [-1.952, -6.534, 6.452], [-4.714, -3.63, 6.474], [-4.714, -0.726, 6.474], [-4.714, -6.534, 6.474], [-5.263, -5.082, 7.446], [-5.263, -2.178, 7.446], [-5.263, 0.726, 7.446], [-2.349, -3.63, 8.165], [-2.349, -0.726, 8.165], [-2.349, -6.534, 8.165], [-2.426, -5.082, 9.063], [-2.426, -2.178, 9.063], [-2.426, 0.726, 9.063], [-5.419, -5.082, 9.233], [-5.419, -2.178, 9.233], [-5.419, 0.726, 9.233], [-6.279, -3.63, 9.655], [-6.279, -0.726, 9.655], [-6.279, 2.178, 9.655], [-1.037, -5.082, 10.09], [-1.037, -2.178, 10.09], [-1.037, -7.986, 10.09], [-3.875, -5.082, 10.01], [-3.875, -2.178, 10.01], [-3.875, 0.726, 10.01], [-0.212, -3.63, 10.495], [-0.212, -0.726, 10.495], [-0.212, -6.534, 10.495], [-3.626, -5.078, 11.738], [-3.626, -2.17, 11.736], [-3.628, 0.728, 11.734], [-7.616, -0.727, 12.207], [-7.612, 2.186, 12.198], [-7.614, -3.636, 12.208], [-2.811, -3.624, 12.237], [-2.806, -0.719, 12.241], [-2.81, -6.538, 12.241], [-5.208, -5.06, 12.417], [-5.21, -2.162, 12.409], [-5.214, 0.735, 12.401], [-6.039, -3.606, 12.88], [-6.039, -0.714, 12.874], [-6.034, 2.192, 12.854], [-1.399, -3.631, 13.267], [-1.384, -0.721, 13.269], [-1.392, -6.553, 13.273], [-1.428, -5.101, 14.217], [-1.406, -2.167, 14.225], [-1.397, -8.0, 14.271], [-6.281, -3.578, 14.58], [-6.272, -0.704, 14.569], [-6.269, 2.204, 14.539], [-6.126, -5.058, 15.463], [-6.238, -2.133, 15.546], [-6.16, 0.762, 15.48], [-1.43, -5.071, 15.959], [-1.388, -2.187, 15.976], [-1.308, -8.01, 16.039], [-2.263, -3.614, 16.338], [-2.22, -0.742, 16.562], [-2.151, -6.573, 16.559], [-4.523, -5.059, 16.057], [-4.663, -2.144, 16.267], [-4.537, 0.768, 16.065], [0.091, -4.962, 16.688], [0.18, -2.112, 16.65], [0.283, -7.988, 16.693], [-3.927, -3.622, 16.815], [-3.987, -0.669, 16.89], [-3.913, -6.507, 16.802], [-9.886, -6.784, 18.78], [-9.152, -4.113, 18.829], [-8.045, -10.415, 18.709], [-7.343, -7.841, 18.69], [-6.662, -5.18, 18.688], [-5.638, -11.358, 18.896], [-4.816, -8.736, 18.97], [-11.637, -3.235, 19.032], [-10.78, -9.403, 18.984], [-11.575, -7.572, 20.749], [-10.723, -5.002, 20.768], [-9.845, -2.419, 20.74], [-9.016, -8.553, 20.681], [-8.244, -5.969, 20.701], [-7.392, -3.397, 20.708], [-6.557, -9.495, 20.737], [-5.803, -6.905, 20.701], [-4.909, -4.356, 20.739], [-9.912, -6.775, 22.654], [-9.068, -4.193, 22.654], [-8.224, -10.324, 22.654], [-7.38, -7.743, 22.654], [-6.536, -5.161, 22.654], [-5.692, -11.292, 22.654], [-4.848, -8.711, 22.654], [-11.6, -3.225, 22.654], [-10.756, -9.356, 22.654], [-11.6, -7.581, 24.572], [-10.756, -5.0, 24.572], [-9.912, -2.419, 24.572], [-9.068, -8.549, 24.572], [-8.224, -5.968, 24.572], [-7.38, -3.387, 24.572], [-6.536, -9.517, 24.572], [-5.692, -6.936, 24.572], [-4.848, -4.355, 24.572]]}, "run_times": ["search of a film's placings with PET-MAD (120 atoms): 116 s on 16 vCPUs (Intel Xeon).", "r²SCAN+rVV10 relaxation of a slab, 5 runs (36 to 120 atoms): 39 to 467 s each on 16 vCPUs (AMD EPYC).", "r²SCAN+rVV10 levels of a slab (120 atoms): 91 s on 16 vCPUs (Intel Xeon)."]}